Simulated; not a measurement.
{"material": "amorphous As₄₅Se₅₅", "nominal_atomic_percent": {"As": 45.0, "Se": 55.0}, "how_its_cells_were_made": "A learned potential (a NEP) cooled 6 melts of about 100 atoms (starting temperature 1200 K) at 0.7 K/ps, under 0.3 GPa, and another, PET-MAD, annealed them. VASP, in r²SCAN+rVV10 without spin, then relaxed each glass's atoms and volume at 0 K. The melts were cooled under a load, which was chosen to bring six trial glasses near their measured densities. So fast a quench leaves more disorder than a real glass has, and the composition may really crystallise or unmix.", "cell": "Number 4 of 6. One cell's values scatter about the glass's.", "atoms_in_the_cell": {"As": 46, "Se": 56}, "structure": {"method": "A learned potential's quench, last relaxed in r²SCAN+rVV10 by our DFT code.", "cubic_cell_side_angstrom": 14.413, "positions_angstrom": {"As": [[13.61, 14.17, 5.03], [11.21, 7.87, 0.06], [6.46, 7.57, 6.54], [11.34, 2.07, 6.49], [11.34, 11.86, 3.99], [10.74, 8.76, 3.11], [8.35, 4.81, 13.96], [5.27, 7.83, 10.73], [4.83, 9.4, 8.9], [1.59, 2.31, 10.5], [14.3, 6.62, 7.39], [4.62, 8.76, 5.23], [13.3, 6.12, 11.24], [4.58, 8.45, 0.75], [6.5, 1.99, 12.76], [7.64, 10.92, 5.37], [0.87, 5.12, 0.05], [0.93, 7.77, 5.38], [7.88, 8.81, 13.03], [14.25, 10.66, 12.92], [2.71, 1.89, 4.11], [2.23, 11.5, 1.27], [2.16, 3.78, 6.72], [9.31, 13.3, 3.91], [1.77, 0.38, 7.57], [10.4, 11.22, 11.85], [3.4, 10.32, 12.21], [8.14, 8.49, 4.94], [1.67, 13.76, 12.89], [6.09, 0.68, 4.42], [7.82, 13.0, 13.64], [6.77, 4.77, 10.42], [12.49, 9.02, 8.95], [10.08, 4.07, 8.72], [1.0, 5.17, 3.55], [4.56, 0.69, 6.45], [7.2, 1.94, 7.68], [3.01, 2.38, 12.63], [13.61, 3.16, 12.9], [10.85, 3.44, 1.06], [11.84, 7.72, 5.05], [9.97, 14.35, 1.74], [1.1, 12.57, 4.88], [5.41, 5.12, 1.24], [10.09, 6.65, 1.92], [13.3, 2.6, 7.92]], "Se": [[4.94, 2.91, 7.28], [14.27, 7.01, 13.31], [10.01, 8.44, 6.52], [2.66, 8.89, 6.69], [1.44, 9.6, 0.02], [5.67, 2.63, 10.54], [9.51, 9.64, 0.18], [4.78, 2.12, 2.92], [1.92, 6.52, 1.75], [10.74, 12.0, 9.57], [6.06, 5.46, 13.33], [7.44, 3.87, 1.6], [2.04, 12.47, 7.11], [10.34, 2.0, 2.93], [4.85, 5.83, 9.47], [6.3, 14.03, 7.68], [5.26, 11.02, 5.73], [13.54, 9.42, 5.47], [7.83, 4.73, 8.21], [7.71, 0.32, 0.92], [6.65, 14.19, 11.86], [1.36, 11.17, 11.12], [3.95, 10.19, 2.35], [8.74, 2.89, 12.52], [10.01, 1.61, 8.47], [11.62, 7.8, 10.95], [13.77, 0.21, 8.07], [3.0, 5.16, 4.88], [10.66, 4.4, 6.39], [7.84, 11.61, 3.05], [12.04, 12.76, 6.15], [7.78, 2.15, 5.31], [4.76, 11.29, 10.35], [1.18, 2.93, 2.56], [12.65, 9.01, 1.64], [14.16, 12.84, 13.97], [7.16, 9.08, 8.28], [12.99, 13.17, 2.83], [1.58, 1.41, 14.26], [11.95, 5.15, 2.39], [14.33, 3.23, 5.88], [1.67, 5.41, 8.42], [12.98, 11.27, 9.64], [8.14, 10.56, 11.34], [0.35, 8.33, 9.03], [2.67, 0.28, 9.81], [3.09, 7.94, 11.69], [2.48, 13.95, 3.45], [10.1, 13.38, 12.93], [11.72, 4.5, 12.14], [2.84, 4.75, 13.08], [12.58, 1.97, 0.29], [6.17, 7.28, 2.14], [3.56, 12.77, 14.1], [13.86, 1.42, 11.25], [6.03, 10.02, 13.99]]}}, "density": {"method": "The volume that VASP's r²SCAN+rVV10 gave after the learned potential's quench.", "known_error": "It was about 4% under the measured density in 32 chalcogenide glasses and films.", "g_per_cm3": 4.36}, "thermal_conductivity": {"method": "Calculated by the harmonic theory of Allen and Feldman, in r²SCAN+rVV10 without spin, by our plane-wave PAW DFT code. That relaxed the cell's atoms again at its volume, to 0.003 eV/Å, and found its force constants by perturbation theory, at 300 eV and Γ. They were interpolated to 4×4×4 wavevectors, with the long-ranged forces of the Born charges. A mode's diffusivity sums its couplings to the others by the heat flux, and we gave that sum's delta function a Gaussian's standard deviation of 0.38 meV, which is four spacings of the lower half of the modes. The modes have Bose–Einstein statistics, and the structure is frozen at every temperature. Anharmonicity, the long free paths of sound waves, any electrons' heat and a film's interfaces are left out.", "known_error": "It usually reads low, and it failed its check on changes. For about 35 chalcogenide glasses and films at room temperature, it gave a median of about 0.75 of the measured value, and 0.6 to 1.15 for eight in ten. Most bulk selenides read about 0.7, as did Ge₂Sb₂Te₅, the best-measured film, while one laboratory's films and two Te-rich glasses mostly read high. It followed the changes among bulk Ge–Ga–Se glasses, but among like tellurides it did worse than assuming none. Other temperatures are unchecked, and many such glasses soften or crystallise below 600 K.", "at_300_k_w_per_m_k": 0.149, "along_x_y_and_z_at_300_k_w_per_m_k": [0.165, 0.14, 0.141], "by_temperature_w_per_m_k": {"100 K": 0.131, "150 K": 0.141, "200 K": 0.145, "250 K": 0.147, "300 K": 0.149, "400 K": 0.15, "500 K": 0.15, "600 K": 0.151}}, "dielectric_response": {"method": "Perturbation theory in r²SCAN+rVV10 by our DFT code, on one shifted k-point, with the ions' part from the harmonic modes at Γ. One soft mode can dominate that part in a cell.", "known_error": "These weren't checked against measurements, and defect levels in a quenched cell's gap can inflate them. In 99 chalcogenide cells the electronic constant was a median 6% above that of a method in VASP, and the static one 9%. In this cell, the program warned that the k-points may be too few for this response.", "electronic_dielectric_constant": 8.74, "static_dielectric_constant": 13.2, "mean_born_charges_e": {"As": 1.47, "Se": -1.21}}, "run_times": ["r²SCAN+rVV10 relaxation, perturbation theory with a field and Allen–Feldman sums in our DFT code (102 atoms): 1,302 s on 16 vCPUs (AMD EPYC)."]}